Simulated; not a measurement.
{"formula": "Y2Si2O7", "space_group": "P-1", "property": "large polarons", "method": {"name": "r²SCAN, by Fröhlich's model and Feynman's solution of it, from the band masses, the Born charges and the vibrations at Γ", "program": "dft", "known_error": "In our tests on six simple semiconductors and halides, the electrons' coupling lay within 20% of the value that follows from measurements in five (listed by Devreese, arXiv:cond-mat/0004497) and was half of it in CuCl (whose measured phonon we took from memory), and holes, edges of d or f bands and compounds of Pb, Bi or Po weren't tested."}, "notes": ["Masses are in electron masses, at the polar phonons' energy from each band edge, and α is the Fröhlich coupling. The model leaves out short-range forces, which can trap a carrier whatever its α.", "Here k is in the reciprocal vectors of the cell that is given.", "The remaining notes are on the crystal's structure and ground state.", "A real form can lie above another if it is made at high pressure or temperature. DFT can also misrank two forms, as r²SCAN puts rutile above anatase, and hcp Co above bcc.", "The gap in r²SCAN is typically 20 to 30% too narrow, by our tests."], "caution": "Some of these results are doubtful; see the notes after them.", "values": {"electron_frohlich_coupling": 2.95, "electron_polaron_binding_meV": 184, "electron_polaron_mass_m_e": 1.2, "hole_frohlich_coupling": 14.2, "hole_polaron_binding_meV": null, "hole_polaron_mass_m_e": null, "mean_longitudinal_polar_phonon_meV": 60}, "structure": {"cell": {"a": 6.608, "b": 6.637, "c": 12.031, "alpha": 94.32, "beta": 91.03, "gamma": 91.83}, "sites": [["Y", "2i", 0.0496, 0.328, 0.1155], ["Y", "2i", 0.1168, 0.0909, 0.3584], ["Y", "2i", 0.3278, 0.8264, 0.1086], ["Y", "2i", 0.3693, 0.219, 0.6332], ["Si", "2i", 0.1442, 0.6262, 0.3808], ["Si", "2i", 0.1549, 0.1486, 0.8844], ["Si", "2i", 0.3775, 0.7251, 0.5947], ["Si", "2i", 0.4882, 0.6659, 0.8247], ["O", "2i", -0.0001, 0.6671, 0.0816], ["O", "2i", 0.0026, 0.9858, 0.8145], ["O", "2i", 0.0372, 0.2283, 0.5753], ["O", "2i", 0.0738, 0.4176, 0.3122], ["O", "2i", 0.2274, 0.9041, 0.6233], ["O", "2i", 0.2318, 0.0841, 0.0041], ["O", "2i", 0.288, 0.7811, 0.3136], ["O", "2i", 0.2863, 0.5741, 0.4897], ["O", "2i", 0.3003, 0.7058, 0.9057], ["O", "2i", 0.3478, 0.212, 0.8141], ["O", "2i", 0.3548, 0.488, 0.1261], ["O", "2i", 0.3823, 0.1373, 0.2114], ["O", "2i", 0.402, 0.569, 0.6947], ["O", "2i", 0.4142, 0.1732, 0.447]], "relaxed_in": "r²SCAN", "starting_structure": "a measured one from the Crystallography Open Database"}, "ground_state": {"method": "r²SCAN", "program": "dft", "energy_above_hull_meV_per_atom": 7, "magnetic_order": "none"}, "notes_on_the_results": {"notes": ["ε∞ is 3.29 and ε₀ is 12.9, and 1/ε∞ − 1/ε₀, as a mean over directions, is 0.226. The longitudinal polar modes that screen most lie between 22 and 132 meV. One mean stands for them only roughly.", "Electrons, at Γ: the conductivity mass is 0.66, and α uses ⟨√m⟩² = 0.66. Summed over the polar modes, α is 2.95, and with a mean phonon of 60 meV the length √(ħ/2mω) is 9.8 Å. The polaron is bound by 184 meV, and its mass is 1.2.", "Holes, at the zone-boundary point k = (0, 0.5, −0.5): the conductivity mass is 11, and α uses ⟨√m⟩² = 15. Summed over the polar modes, α is 14.24, and with a mean phonon of 60 meV the length √(ħ/2mω) is 2.0 Å. The polaron is bound by 1450 meV, and its mass is 22000. With the band's anisotropy, the coupling is taken to add to the polaron's mass as α = 18.33 would in a round band. By direction and band, the masses run from about 5.1 to 97 or more, so one mass stands for them only roughly. The polaron's binding and mass count as no value, since so strongly coupled a carrier may well trap itself and hop, which a large polaron's model doesn't describe. Another valley at the zone-boundary point k = (0.5, 0, 0), 0.06 eV further from the gap, is left out.", "The remaining notes are on the crystal's structure and ground state.", "The crystal lies 7 meV per atom above another structure of this formula, a measured one (COD 2013549) in space group C2/m."]}, "run_times": {"this_property": ["r²SCAN DFPT Γ-point phonons, permittivity and Born charges with their ground state (44 atoms, 18 k-points, further k-points of its own for the field's response): 4.4 min on 16 vCPUs (Intel Xeon).", "r²SCAN single point with band energies, 5 runs (44 atoms, 18 k-points): from 7 s (bands at 7 k-points) to 87 s (bands at 189 k-points) on 16 vCPUs (AMD EPYC), summing to 3.2 min.", "Together these used 2.0 vCPU-hours."]}}